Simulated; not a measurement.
{"formula": "BaLa2O4", "space_group": "Pnma", "property": "point defect", "of": {"defect": "Zr on La's site", "site": ["La", "4c", 0.0733, 0.25, 0.8851]}, "method": {"name": "r²SCAN supercell at one k-point, searched from several starting structures in PBEsol, relaxed in VASP, given its energies by single points in our DFT code, corrected for its size, and set against HSE06's band edges", "program": "VASP 6.6.1 for the supercells' structures, with our DFT code for their energies, our DFT code for the band edges and the permittivity, and pydefect 0.10.1 for the correction", "known_error": "Twenty donors' levels were 0.15 eV from measured ones on average, but the seven deeper than 0.1 eV were 0.4 off and the worst 1.4; formation energies were 0.5 eV off for Schottky and Frenkel pairs, nearly all in halides, and a like calculation of neutral oxygen vacancies was 0.8 eV off. All those tests but the oxygen vacancies' had VASP's energies for the supercells, and not our DFT code's. The cells weren't relaxed again in our DFT code, which would usually change the energies only slightly."}, "notes": ["Charges from +1 to −1 were calculated, in a supercell of 84 atoms whose images lie 10.7 Å apart. There, at one mean-value k-point, away from Γ, VASP relaxed nine defect structures with PBEsol, and then, with r²SCAN, the best at each charge that the defect held. A relaxation stops, often at its first step in the second functional, once it is predicted to gain under 4 meV more in the first or 8 meV in the second, and that gain is counted. One that runs out of steps may have up to 50 meV left. The size correction (after Kumagai and Oba) uses a static permittivity of 24 to 32 by axis. Of two sites it is on the one that is lowest at a charge of +1, by 0.25 eV in PBEsol. Its other charges were started only there, and on another site its levels may differ.", "Places off the site weren't searched at a charge of +1, and so small an ion may lie lower at one. Only the nearest neighbours are listed, so longer bonds may be left out. HSE06 often makes so wide a gap too narrow, by a few tenths of an eV or, in the widest, by over 2 eV, so levels may lie further from one edge or both than is given, and one just inside the true gap may be missed. The edges' error also passes into the formation energies of charged states, and of those with a shallow or localised carrier.", "The remaining notes are on the crystal's structure and ground state.", "The gap in r²SCAN is typically 20 to 30% too narrow, by our tests."], "caution": "The crystal's structure or ground state is in some doubt; see the notes after the results.", "values": {"host_band_gap_eV": 4.55, "stable_charges": [1, 0], "further_charges_may_be_stable": true, "transition_levels": [{"charges": "+1/0", "above_valence_band_eV": 4.53, "below_conduction_band_eV": 0.01, "kind": "shallow donor"}], "formation_energy_with_fermi_level_at_valence_band_top_eV": {"+1": -3.13, "0": 1.4}, "formation_energy_with_fermi_level_in_mid_gap_eV": -0.86, "growth_for_these_energies": {"favours_the_defect": "most", "chemical_potentials_from_elements_at_0_K_eV": {"Zr": -1.22, "La": -0.79}, "in_equilibrium_with": ["elemental Ba", "solid La₂O₃ from the Materials Project", "solid Ba₂ZrO₄ from the Materials Project"]}}, "structure": {"cell": {"a": 10.715, "b": 3.703, "c": 12.652}, "sites": [["Ba", "4c", 0.2508, 0.25, 0.1456], ["La", "4c", 0.0733, 0.25, 0.8851], ["La", "4c", 0.0844, 0.25, 0.3886], ["O", "4c", 0.0684, 0.25, 0.5778], ["O", "4c", 0.2852, 0.25, 0.8219], ["O", "4c", 0.3726, 0.25, 0.5164], ["O", "4c", 0.4915, 0.25, 0.2837]], "relaxed_in": "r²SCAN", "starting_structure": "a calculated one from the Materials Project"}, "ground_state": {"method": "r²SCAN", "program": "our DFT code", "energy_above_hull_meV_per_atom": 0, "magnetic_order": "none"}, "notes_on_the_results": {"notes": ["Aligned by the mean electrostatic potential, HSE06's valence-band top lies 0.72 eV below r²SCAN's, and its conduction-band bottom 0.25 eV above r²SCAN's, whose gap is 3.58 eV with the supercell's settings. Unless it is said below, a deep level stays put while those edges move, so its depth changes by that edge's shift.", "The formation energies and levels are from single points in our DFT code with r²SCAN, at the same k-point, on the structures that VASP relaxed: the perfect cell's and the defect's at a charge of +1. The elements' energies are our DFT code's too, as the chemical potentials are. The structures, the spins, the orbitals that decide which states count and the band masses are VASP's. So are r²SCAN's own gap and band edges above.", "The level (+1/0) is shallow: no deeper state of its electron was found by a search that began in PBEsol, and a hydrogen-like model with a calculated band mass of 0.84 free-electron masses binds it by roughly 0.015 eV.", "At a charge of +1, it has 6 O at 2.11 to 2.24 Å, where La had 6 O at 2.36 to 2.55 Å.", "Where Zr has a partly filled d or f shell, its levels are less sure, since r²SCAN misplaces such a shell. Much of the conduction-band bottom lies on La, whose 4f levels r²SCAN misplaces, so the defect's levels are less sure than usual. At a charge of −1 the extra electrons spread widely from each of the search's usual starting structures that settled in PBEsol, whose conduction band lies too low. So four distorted starting structures were relaxed again at a k-point where that band lies 0.54 eV higher. None gave a settled structure with those electrons localised in the gap. A DX centre isn't ruled out.", "O₂ is taken as no richer than at 1000 K and 1 bar, and all else is at 0 K. With the Fermi level less than 3.13 eV above the valence-band top its energy is below zero, so it would form until it had pushed the Fermi level back.", "The remaining notes are on the crystal's structure and ground state.", "Learned potentials relaxed some other structures of this formula and put them higher, and DFT didn't calculate them, so one may still be lower."]}, "run_times": {"this_property": ["Our DFT code, r²SCAN single point, 3 runs: from 20 s (84 atoms, 1 k-point) to 45 s (84 atoms, 1 k-point, charged cell) on 4 vCPUs, summing to 96 s.", "Our DFT code, HSE06 single point with band energies (28 atoms, 12 k-points, bands at 2 k-points): 4.3 min on 16 vCPUs (AMD EPYC).", "Our DFT code, r²SCAN single point with band energies (28 atoms, 48 k-points, bands at 4 k-points): 13 s on 16 vCPUs (AMD EPYC).", "Our DFT code, r²SCAN DFPT Γ-point phonons, permittivity and Born charges with their ground state (28 atoms, 20 k-points, further k-points of its own for the field's response): 88 s on 16 vCPUs (AMD EPYC).", "pydefect, finite-size charge corrections, 12 runs: 2 to 5 s each on 4 vCPUs, summing to 35 s.", "Its runs, timed or not, include those on the perfect crystal, and any on an element, but not those behind its hull of competing phases."]}}